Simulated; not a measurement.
{"formula": "IrZnBi", "space_group": "I4/mmm", "property": "plasma frequency and Fermi velocity", "method": {"name": "r²SCAN", "program": "The DFT code and BoltzTraP2 26.3.1", "known_error": "In our tests on 28 metals, its plasma frequencies missed the measured ones by 13% in the median and were mostly too high, most of all in the magnets Fe and FeSn, at 1.7 and 2.6 times the measured."}, "notes": ["BoltzTraP2 interpolated the bands from 525 irreducible k-points. The sums over the Fermi surface are at 300 K, without spin–orbit coupling. The plasma frequency is Drude's, unscreened. All electrons are taken to have one mean free path λ, which isn't calculated. Correlations that make electrons heavier are left out."], "structure": {"cell": {"a": 4.048, "c": 13.86}, "sites": [["Ir", "4e", 0, 0, 0.112], ["Zn", "4c", 0, 0.5, 0], ["Bi", "4e", 0, 0, 0.3205]], "relaxed_in": "r²SCAN", "starting_structure": "a calculated one from the Alexandria database"}, "values": {"plasma_frequency_eV": 4.64, "rms_fermi_velocity_1e5_m_per_s": 6.47, "resistivity_times_mean_free_path_1e-16_ohm_m2": 15.4, "lowest_plasma_frequency_eV": 4.24, "highest_plasma_frequency_eV": 4.83, "resistivity_times_mean_free_path_along_best_axis_1e-16_ohm_m2": 14.2, "resistivity_times_mean_free_path_along_worst_axis_1e-16_ohm_m2": 18.5}, "ground_state": {"method": "r²SCAN", "program": "dft", "energy_above_hull_meV_per_atom": 137, "magnetic_order": "none"}, "notes_on_the_results": {"notes": ["The plasma frequency is 4.83 eV in the ab plane and 4.24 along c, with a root mean square of 4.64. On their own k-mesh, these sums have 0.37 states per eV and atom at the Fermi level.", "The resistivity times λ is 14.2 × 10⁻¹⁶ Ω m² in the ab plane and 18.5 along c, with a harmonic mean of 15.4."]}, "run_times": {"this_property": ["r²SCAN single point with band energies, 2 runs (6 atoms, 400 k-points): 21 s (bands at 87 k-points) and 35 s (bands at 180 k-points) on 4 vCPUs (Intel Xeon).", "r²SCAN single point with band energies, 3 runs (6 atoms, 400 k-points): from 7 s (bands at 320 k-points) to 12 s (bands at 525 k-points) on 16 vCPUs (AMD EPYC), summing to 29 s.", "BoltzTraP2, band interpolation and Boltzmann transport, 3 runs (6 atoms, 5 bands): from 7 s (180 irreducible k-points) to 9 s (525 irreducible k-points) on 4 vCPUs (AMD EPYC), summing to 24 s.", "Together these used 13 vCPU-minutes."]}}